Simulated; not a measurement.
{"material": "amorphous Hf₅₆Zr₄₄ oxide", "nominal_atomic_percent": {"Hf": 18.67, "O": 66.67, "Zr": 14.67}, "how_its_cells_were_made": "The learned potential PET-MAD-S 1.6 cooled 6 melts of about 102 atoms (starting temperature 4000 to 4400 K) at 89 to 98 K/ps, with its pressure corrected to DFT's, to 45% of their starting temperature, and then to 300 K in a few ps. VASP, in r²SCAN+rVV10 without spin, then relaxed each glass's atoms and volume at 0 K. Springs kept the hot anions from pairing. So fast a quench leaves more disorder than a real glass has, and the composition may really crystallise or unmix.", "cell": "Number 1 of 6. One cell's values scatter about the glass's.", "atoms_in_the_cell": {"Hf": 19, "O": 68, "Zr": 15}, "structure": {"method": "A learned potential's quench, last relaxed in r²SCAN+rVV10 by our DFT code.", "cubic_cell_side_angstrom": 10.714, "positions_angstrom": {"Hf": [[1.44, 4.4, 2.99], [0.09, 1.42, 1.05], [4.28, 4.97, 0.52], [1.46, 1.82, 5.51], [3.92, 7.46, 3.81], [6.55, 2.51, 1.51], [3.27, 1.05, 10.67], [7.54, 8.35, 1.21], [0.99, 4.75, 10.58], [7.08, 8.2, 4.71], [4.23, 8.6, 0.36], [5.54, 10.52, 2.89], [6.27, 5.39, 3.07], [7.72, 0.58, 6.73], [2.51, 3.37, 7.93], [7.21, 8.27, 8.06], [0.06, 7.68, 8.37], [1.87, 5.93, 6.04], [2.35, 0.22, 3.02]], "O": [[8.0, 6.47, 3.53], [2.61, 5.63, 4.11], [8.63, 0.49, 4.89], [0.94, 0.03, 4.63], [0.2, 9.42, 7.19], [9.46, 5.01, 10.65], [1.99, 7.54, 7.63], [4.6, 6.3, 2.15], [8.49, 10.01, 8.44], [2.82, 10.51, 6.64], [4.75, 2.43, 0.24], [6.51, 1.65, 3.44], [3.84, 10.04, 9.71], [5.29, 3.95, 2.03], [5.58, 8.59, 1.81], [0.6, 6.01, 1.6], [7.41, 2.39, 10.41], [5.68, 6.65, 4.58], [6.39, 0.48, 1.11], [9.23, 8.49, 4.58], [7.48, 9.47, 3.07], [8.72, 4.5, 5.58], [7.9, 3.88, 2.54], [7.23, 9.34, 6.35], [0.5, 10.15, 2.01], [1.05, 1.78, 7.5], [6.35, 0.8, 8.59], [10.35, 5.08, 3.71], [2.94, 4.25, 9.72], [2.1, 1.53, 1.5], [0.58, 3.92, 8.77], [9.43, 1.42, 2.62], [10.53, 6.03, 6.96], [2.55, 4.53, 1.36], [6.71, 8.8, 10.09], [5.98, 4.17, 4.69], [7.32, 2.45, 5.91], [1.38, 0.97, 9.96], [0.18, 3.43, 1.33], [7.83, 6.89, 6.26], [0.2, 9.15, 9.82], [5.95, 4.58, 10.04], [8.14, 4.27, 8.11], [10.24, 2.49, 5.32], [6.15, 6.32, 8.01], [5.61, 0.62, 6.19], [9.47, 7.66, 1.71], [0.77, 7.37, 5.05], [5.49, 3.53, 7.29], [3.41, 7.48, 5.78], [4.05, 0.96, 3.88], [5.12, 8.72, 7.81], [3.79, 1.8, 8.68], [0.85, 6.68, 9.92], [2.54, 8.13, 1.21], [1.77, 2.56, 3.7], [4.15, 6.83, 10.02], [3.34, 5.2, 7.28], [9.24, 1.64, 7.65], [2.65, 9.04, 3.8], [9.63, 1.12, 10.19], [8.72, 9.93, 0.93], [8.73, 7.18, 8.94], [1.26, 3.99, 6.24], [7.34, 6.23, 1.01], [5.26, 9.09, 4.31], [3.84, 10.44, 1.57], [3.34, 2.51, 6.1]], "Zr": [[4.1, 6.95, 7.97], [1.76, 9.03, 5.77], [4.43, 10.66, 7.71], [0.6, 8.1, 0.82], [9.99, 3.54, 7.15], [10.67, 0.32, 8.58], [5.16, 2.31, 5.21], [7.8, 5.49, 9.71], [7.76, 0.28, 10.2], [9.46, 10.12, 3.33], [8.54, 2.57, 4.25], [5.75, 2.74, 9.1], [9.59, 6.5, 5.11], [9.3, 5.56, 1.93], [6.9, 4.86, 6.49]]}}, "density": {"method": "The volume that VASP's r²SCAN+rVV10 gave after the learned potential's quench.", "known_error": "It was 4% from the measured density (root mean square) in 45 oxide glasses and dense films.", "g_per_cm3": 7.9}, "thermal_conductivity": {"method": "Calculated by the harmonic theory of Allen and Feldman, in r²SCAN+rVV10 without spin, by our plane-wave PAW DFT code. That relaxed the cell's atoms again at its volume, to 0.003 eV/Å, and found its force constants by perturbation theory, at 500 eV and Γ. They were interpolated to 4×4×4 wavevectors, with the long-ranged forces of the Born charges. A mode's diffusivity sums its couplings to the others by the heat flux, and we gave that sum's delta function a Gaussian's standard deviation of 1.1 meV, which is four spacings of the lower half of the modes. The modes have Bose–Einstein statistics, and the structure is frozen at every temperature. Anharmonicity, the long free paths of sound waves, any electrons' heat and a film's interfaces are left out.", "known_error": "It usually reads low, and it failed its check on films. For about 55 bulk oxide glasses at room temperature, it gave a median 0.8 of the measured value, and 0.65 to 1.1 for eight in ten. About a quarter of those were measured as diffusivities, which we multiplied by our own heat capacities. For 19 oxide and nitride films the median was 0.8 too, but that range was 0.5 to 1.6, and it predicted the changes between one laboratory's films no better than assuming none. In–Zn and In–Ga–Zn oxides read 0.45 to 0.75, and no oxide of Hf or Zr could be checked. Other temperatures are nearly unchecked, and the cold values can be much lower still, as Si₃N₄'s was at 100 K.", "at_300_k_w_per_m_k": 0.925, "along_x_y_and_z_at_300_k_w_per_m_k": [0.882, 0.931, 0.963], "by_temperature_w_per_m_k": {"100 K": 0.431, "150 K": 0.616, "200 K": 0.755, "250 K": 0.855, "300 K": 0.925, "400 K": 1.01, "500 K": 1.06, "600 K": 1.09}}, "dielectric_response": {"method": "Perturbation theory in r²SCAN+rVV10 by our DFT code, on a shifted 2×2×2 mesh, with the ions' part from the harmonic modes at Γ. One soft mode can dominate that part in a cell.", "known_error": "These weren't themselves checked against measurements. In 356 oxide cells both constants were a median 2% above those of a method in VASP, whose static constant erred by about 25% against measured oxides. That one was 1.6 to 1.8 times too high for five of nine films with much La or Zr, and only 0.4 to 0.6 of the four highest measured constants, those of Nb₂O₅, SrTa₂O₆, LaLuO₃ and a bismuth borate.", "electronic_dielectric_constant": 4.65, "static_dielectric_constant": 24.2, "mean_born_charges_e": {"Hf": 5.03, "O": -2.55, "Zr": 5.21}}, "run_times": ["r²SCAN+rVV10 relaxation, perturbation theory with a field and Allen–Feldman sums in our DFT code (102 atoms): 761 s on 16 vCPUs (AMD EPYC)."]}